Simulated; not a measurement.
{"formula": "Y3AlC3", "space_group": "Pmma", "property": "phonon-limited electrical resistivity", "method": {"name": "Harmonic phonons and their coupling to the electrons by linear response in r²SCAN, without spin–orbit coupling, and then the Boltzmann equation, whose result our own script scales to the converged plasma energy", "program": "dft", "known_error": "In our tests it gave 0.35 to 1.6 times the measured resistivities of 37 compounds, and typically 0.85 times."}, "notes": ["The mesh of phonons stands for a supercell 14 Å wide. The electrons' smearing of 0.4 eV, with which the phonons were calculated, can hide a weak charge-density wave. For the sums over the Fermi surface, the phonons and their coupling were interpolated onto a much denser mesh.", "The resistivity that is given without an axis is the inverse of the conductivity's mean over directions, the mean free path is a mean too, and the plasma energy a root mean square.", "In our tests on 20 superconductors, λ in r²SCAN was typically 1.5 times the value inferred from experiment."], "structure": {"cell": {"a": 7.03, "b": 3.566, "c": 9.96}, "sites": [["Y", "2e", 0.25, 0, 0.0426], ["Y", "4j", 0.0089, 0.5, 0.3013], ["Al", "2e", 0.25, 0, 0.4934], ["C", "2e", 0.25, 0, 0.2915], ["C", "4j", 0.0087, 0.5, 0.9343]], "relaxed_in": "r²SCAN+rVV10", "starting_structure": "a calculated one from the Materials Project"}, "values": {"resistivity_300K_microohm_cm": 34, "resistivity_by_axis_300K_microohm_cm": {"a": 30, "b": 26, "c": 62}, "resistivity_rise_300K_percent_per_K": 0.42, "resistivity_77K_microohm_cm": 3.9, "resistivity_of_8nm_wire_along_best_of_three_axes_300K_microohm_cm": 39, "current_weighted_mean_free_path_300K_nm": 7.7, "drude_lifetime_300K_fs": 14, "electronic_thermal_conductivity_by_wiedemann_franz_300K_W_per_m_K": 22, "plasma_energy_eV": 3.3, "plasma_energy_by_axis_eV": {"a": 3.5, "b": 3.8, "c": 2.3}, "root_mean_square_fermi_speed_1e6_m_per_s": 0.5, "states_of_both_spins_at_fermi_level_per_eV_per_atom": 0.3, "electron_phonon_coupling_lambda": 0.34, "transport_electron_phonon_coupling": 0.38, "phonon_energy_below_which_half_of_the_transport_coupling_lies_meV": 23, "phonon_energy_below_which_half_of_the_resistivity_at_77K_lies_meV": 15}, "ground_state": {"method": "r²SCAN+rVV10", "program": "dft", "energy_above_hull_meV_per_atom": 0, "magnetic_order": "none"}, "notes_on_the_results": {"notes": ["The values aren't for the structure given, but for the one to which it relaxes again in r²SCAN without dispersion forces, where its volume is 0.9% larger.", "In μΩ cm, the resistivity is 1207 times the transport coupling, λ_tr, over the square of the plasma energy in eV, times 0.86 for how fully 300 K excites the phonons, and times 0.93 for the rest: the current favours the states that scatter least, and the bands change within kT of the Fermi level. The rise with temperature and the value at 77 K are by Ziman's formula, which at 77 K lay 10 to 80% above the full Boltzmann equation in our tests.", "The wire is a square one along b, the best of three directions at right angles, whose walls scatter every electron diffusely. Wires in other directions may differ: in our two tests on cubic metals, they gave up to 7% more in NiAl, and about twice as much in ReO₃.", "The mean free path isn't scaled to the converged plasma energy, and its convergence with the mesh for the Fermi surface wasn't checked. With an eighth of the points on the mesh for the Fermi surface, the resistivity comes out within 1%, and the wire's differs by under 1%. The full mesh's density of states is within 3% of the converged one. There were 2 runs, in which the phonons' mesh, the k-points and the Fermi surface's mesh stood for supercells of the following widths. At 12, 37 and 98 Å, the softest phonons depended much on their interpolation, and λ was 0.35. The run at 14, 28 and 113 Å gave this result. At q = (0, 0, 0.5), q = (0, 0.5, 0.5), q = (0.5, 0, 0) and q = (0.5, 0.5, 0) in the reciprocal axes of the cell that is given, where a distortion would double the primitive cell, the phonons are merely interpolated, so an instability there could be missed."]}, "run_times": {"this_property": ["r²SCAN single point (14 atoms, 40 k-points): 7 s on 4 vCPUs (AMD EPYC).", "r²SCAN single point (14 atoms, 352 k-points): 11 s on 16 vCPUs (AMD EPYC).", "r²SCAN relaxation (14 atoms, 162 k-points, 5 steps): 12 s on 16 vCPUs (AMD EPYC).", "r²SCAN DFPT electron–phonon coupling with its ground state, Boltzmann resistivity and Eliashberg equations, 2 runs (14 atoms): 48 min (162 k-points, 6-point q-mesh, 3,072-point fine k- and q-mesh) and 55 min (64 k-points, 8-point q-mesh, 4,096-point fine k- and q-mesh) on 60 vCPUs (Intel Xeon).", "Together these used 103 vCPU-hours."]}}